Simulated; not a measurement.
{"formula": "SiSe2", "space_group": "I-42d", "property": "point defect", "of": {"defect": "interstitial Se"}, "method": {"name": "HSE06 supercell at one k-point, with the atoms held where r²SCAN+rVV10 left them after a search in PBEsol, and corrected for its size", "program": "VASP 6.6.1, with our DFT code for the band gap and the permittivities, and pydefect 0.10.1 for the correction"}, "notes": ["Charges from +4 to −2 were calculated, in a supercell of 48 atoms whose images lie 11.6 Å apart. There, at one mean-value k-point, away from Γ, VASP relaxed 27 defect structures with PBEsol, and then, with r²SCAN+rVV10, the best at each charge that the defect held. A relaxation stops, often at its first step in the second functional, once it is predicted to gain under 4 meV more in the first or 8 meV in the second, and that gain is counted. One that runs out of steps may have up to 50 meV left. The size correction (after Kumagai and Oba) uses a static permittivity of 7.8 to 8.6 by axis.", "Only the nearest neighbours are listed, so longer bonds may be left out.", "The remaining notes are on the crystal's structure and ground state.", "The gap in r²SCAN+rVV10 is typically 20 to 30% too narrow, by our tests."], "caution": "Some of these results are doubtful; see the notes after them.", "values": {"host_band_gap_eV": 3.27, "stable_charges": [2, 0, -2], "further_charges_may_be_stable": true, "transition_levels": [{"charges": "+2/0", "above_valence_band_eV": 0.35, "below_conduction_band_eV": 2.93}, {"charges": "0/-2", "above_valence_band_eV": 3.04, "below_conduction_band_eV": 0.23}]}, "structure": {"cell": {"a": 5.784, "c": 9.17}, "sites": [["Si", "4a", 0, 0, 0], ["Se", "8d", 0.2334, 0.25, 0.125]], "relaxed_in": "r²SCAN+rVV10", "starting_structure": "a calculated one from the Alexandria database"}, "ground_state": {"method": "r²SCAN+rVV10", "program": "our DFT code", "energy_above_hull_meV_per_atom": 0, "magnetic_order": "none"}, "notes_on_the_results": {"notes": ["VASP then ran HSE06 on seven of the defect's structures and on the perfect cell, with the atoms held. Those are the states that were stable in r²SCAN or might become so, and the hybrid hasn't tested any other charge. The valence-band top is the perfect cell's highest level, moved by r²SCAN's step from its k-point to the true top, and the gap of 3.3 eV is HSE06's by our DFT code.", "As the Fermi level rises through the gap, the defect's charge goes from +2 to 0, then −2. (+2/0) lies 0.35 eV above the valence-band top and 2.93 eV below the conduction-band bottom. It takes more than one electron at once, but there the charge +1 lies 0.07 eV higher, so near that a negative U isn't shown. (0/−2) lies 3.04 eV above the valence-band top and 0.23 eV below the conduction-band bottom. It takes more than one electron at once, but there the charge −1 lies 0.10 eV higher, so near that a negative U isn't shown.", "Counting from the valence-band top, the study from r²SCAN+rVV10's energies, in the same gap, has (+2/+1) at 0.28 eV; (+1/0) at 0.39 eV; (0/−2) at 2.97 eV.", "At a charge of −2, it has 2 Si at 2.32 Å, and one Se atom has moved 1.5 Å away from it. At a charge of 0, it has 1 Si at 2.29 Å and 1 Se at 2.37 Å, and one Se atom has moved 1.2 Å away from it. At a charge of +2, it has 3 Se at 2.38 to 2.67 Å.", "That near the conduction-band bottom, and at so high a charge, (0/−2) may not lie in the gap at all, given the error of the correction for the cell's size.", "HSE06 often makes so wide a gap too narrow, by a few tenths of an eV or, in the widest, by over 2 eV, so levels may lie further from one edge or both than is given, and one just inside the true gap may be missed.", "Another form of this crystal is 4 meV per atom lower, so this one may be unstable to a distortion that this supercell can't hold."], "on_the_method": {"known_error": "This sort of defect wasn't checked systematically, but donors' levels deeper than 0.1 eV were 0.3 eV from measured ones on average, and anion vacancies' 0.5 eV."}}, "run_times": {"this_property": ["Our DFT code, r²SCAN single point, 2 runs (6 atoms): 6 s (75 k-points) and 8 s (245 k-points) on 4 vCPUs (AMD EPYC).", "Our DFT code, r²SCAN single point with band energies, 3 runs (6 atoms, 75 k-points): from 7 s (bands at 17 k-points) to 12 s (bands at 60 k-points) on 4 vCPUs (AMD EPYC), summing to 27 s.", "Our DFT code, HSE06 single point with band energies (6 atoms, 75 k-points, bands at 4 k-points): 46 s on 16 vCPUs (Intel Xeon).", "Our DFT code, r²SCAN single point with band energies (6 atoms, 5×5×5 k-mesh, bands at 4 k-points): 12 s on 4 vCPUs (Intel Xeon).", "Our DFT code, r²SCAN DFPT Γ-point phonons, permittivity and Born charges with their ground state (6 atoms, 5×5×5 k-mesh, further k-points of its own for the field's response): 9 s on 16 vCPUs (AMD EPYC).", "pydefect, finite-size charge corrections, 40 runs: 1 to 4 s each on 4 vCPUs, summing to 91 s.", "Its runs, timed or not, include those on the perfect crystal, and the semilocal search for the defect's structures."]}}